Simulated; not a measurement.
{"formula": "Y3Cu4Si4", "space_group": "Immm", "property": "shifts of the vibrations at Γ with pressure", "method": {"name": "harmonic modes at Γ, from force constants by perturbation theory in r²SCAN, in cells with 2% less and more volume, with the shape and atoms relaxed", "program": "The DFT code, with our own scripts for the modes and their slopes", "known_error": "In our only test on a metal, Sb, the slope was nearly twice the measured one, while in 14 insulators without moments, half of 62 measured slopes, all under 10 cm⁻¹ per GPa, were met within 0.4."}, "notes": ["A Grüneisen parameter is −d ln ν/d ln V, and a slope is that times the frequency over the bulk modulus, both at zero pressure and 0 K.", "Under 50 cm⁻¹ neither a Grüneisen parameter nor a slope counts as a value, since a small error in the forces can change them much.", "In our tests, two codes' Grüneisen parameters differed by up to 0.15 for lines above 170 cm⁻¹, and mostly by up to 0.4 for those from 90 to 150, and none under 90 was compared. For a line near 90 cm⁻¹ that pressure softens fast, they were −5.9 and −4.4.", "In our tests on 20 non-magnetic metals in r²SCAN, 1.5 times the k-points along each axis changed the highest line's Grüneisen parameter by 3% or less in 18, and by 10 and 14% in the other two.", "The k-points can move a metal's low modes far: in our tests a denser mesh raised one by half in one metal, and made a large imaginary one real in another."], "caution": "Some of these results are doubtful; see the notes after them.", "structure": {"cell": {"a": 4.129, "b": 6.526, "c": 13.664}, "sites": [["Y", "2a", 0, 0, 0], ["Y", "4j", 0.5, 0, 0.3696], ["Cu", "8l", 0, 0.3107, 0.3315], ["Si", "4h", 0, 0.1842, 0.5], ["Si", "4i", 0, 0, 0.2162]], "relaxed_in": "r²SCAN", "starting_structure": "a calculated one from the Materials Project"}, "values": {"highest_mode_slope_cm-1_per_GPa": 4.5, "highest_mode_gruneisen_parameter": 1.27, "least_gruneisen_parameter_of_modes_from_50_cm-1": 1.27, "modes": [{"frequency_cm-1": 49, "symmetry": "B3g", "allowed_in": "Raman", "gruneisen_parameter": null, "slope_cm-1_per_GPa": null, "kinetic_energy_and_motion": "Cu 71%, Y 20%"}, {"frequency_cm-1": 105, "symmetry": "B2u", "allowed_in": "infrared", "gruneisen_parameter": 2.0, "slope_cm-1_per_GPa": 1.9, "kinetic_energy_and_motion": "Cu 83%"}, {"frequency_cm-1": 111, "symmetry": "B2g", "allowed_in": "Raman", "gruneisen_parameter": 1.7, "slope_cm-1_per_GPa": 1.6, "kinetic_energy_and_motion": "Cu 91%"}, {"frequency_cm-1": 118, "symmetry": "Ag", "allowed_in": "Raman", "gruneisen_parameter": 2.7, "slope_cm-1_per_GPa": 2.8, "kinetic_energy_and_motion": "Cu 90%"}, {"frequency_cm-1": 124, "symmetry": "B1g", "allowed_in": "Raman", "gruneisen_parameter": 2.5, "slope_cm-1_per_GPa": 2.7, "kinetic_energy_and_motion": "Cu 100%"}, {"frequency_cm-1": 125, "symmetry": "Au", "allowed_in": "neither Raman nor infrared", "gruneisen_parameter": 2.5, "slope_cm-1_per_GPa": 2.7, "kinetic_energy_and_motion": "Cu 100%"}, {"frequency_cm-1": 128, "symmetry": "B3u", "allowed_in": "infrared", "gruneisen_parameter": 1.6, "slope_cm-1_per_GPa": 1.8, "kinetic_energy_and_motion": "Y 64%, Cu 27%"}, {"frequency_cm-1": 134, "symmetry": "B3g", "allowed_in": "Raman", "gruneisen_parameter": 1.8, "slope_cm-1_per_GPa": 2.1, "kinetic_energy_and_motion": "Cu 71%, Y 21%"}, {"frequency_cm-1": 152, "symmetry": "B2u", "allowed_in": "infrared", "gruneisen_parameter": 1.6, "slope_cm-1_per_GPa": 2.2, "kinetic_energy_and_motion": "Y 52%, Cu 35%"}, {"frequency_cm-1": 152, "symmetry": "B1u", "allowed_in": "infrared", "gruneisen_parameter": 1.7, "slope_cm-1_per_GPa": 2.3, "kinetic_energy_and_motion": "Y 72%, Cu 24%"}, {"frequency_cm-1": 154, "symmetry": "B3g", "allowed_in": "Raman", "gruneisen_parameter": 1.9, "slope_cm-1_per_GPa": 2.6, "kinetic_energy_and_motion": "Y 56%, Cu 42%"}, {"frequency_cm-1": 164, "symmetry": "B1u", "allowed_in": "infrared", "gruneisen_parameter": 2.0, "slope_cm-1_per_GPa": 2.9, "kinetic_energy_and_motion": "Y 53%, Cu 45%"}, {"frequency_cm-1": 168, "symmetry": "B2u", "allowed_in": "infrared", "gruneisen_parameter": 2.3, "slope_cm-1_per_GPa": 3.4, "kinetic_energy_and_motion": "Y 63%, Si 30%"}, {"frequency_cm-1": 176, "symmetry": "B2g", "allowed_in": "Raman", "gruneisen_parameter": 1.78, "slope_cm-1_per_GPa": 2.8, "kinetic_energy_and_motion": "Y 93%"}, {"frequency_cm-1": 177, "symmetry": "B3u", "allowed_in": "infrared", "gruneisen_parameter": 1.81, "slope_cm-1_per_GPa": 2.8, "kinetic_energy_and_motion": "Y 71%, Cu 24%"}, {"frequency_cm-1": 183, "symmetry": "Ag", "allowed_in": "Raman", "gruneisen_parameter": 1.46, "slope_cm-1_per_GPa": 2.3, "kinetic_energy_and_motion": "Y 67%, Cu 22%"}, {"frequency_cm-1": 204, "symmetry": "B2u", "allowed_in": "infrared", "gruneisen_parameter": 2.55, "slope_cm-1_per_GPa": 4.6, "kinetic_energy_and_motion": "Si 59%, Cu 31%; stretches Cu–Si"}, {"frequency_cm-1": 217, "symmetry": "Ag", "allowed_in": "Raman", "gruneisen_parameter": 1.76, "slope_cm-1_per_GPa": 3.4, "kinetic_energy_and_motion": "Cu 83%, Y 16%"}, {"frequency_cm-1": 220, "symmetry": "B1u", "allowed_in": "infrared", "gruneisen_parameter": 1.82, "slope_cm-1_per_GPa": 3.5, "kinetic_energy_and_motion": "Cu 81%, Y 18%"}, {"frequency_cm-1": 245, "symmetry": "B3g", "allowed_in": "Raman", "gruneisen_parameter": 2.13, "slope_cm-1_per_GPa": 4.6, "kinetic_energy_and_motion": "Si 89%; stretches Cu–Si"}, {"frequency_cm-1": 267, "symmetry": "B1g", "allowed_in": "Raman", "gruneisen_parameter": 1.47, "slope_cm-1_per_GPa": 3.5, "kinetic_energy_and_motion": "Si 100%"}, {"frequency_cm-1": 284, "symmetry": "B2u", "allowed_in": "infrared", "gruneisen_parameter": 1.46, "slope_cm-1_per_GPa": 3.7, "kinetic_energy_and_motion": "Si 77%, Y 20%"}, {"frequency_cm-1": 289, "symmetry": "B1u", "allowed_in": "infrared", "gruneisen_parameter": 1.86, "slope_cm-1_per_GPa": 4.7, "kinetic_energy_and_motion": "Si 80%; stretches Cu–Si"}, {"frequency_cm-1": 289, "symmetry": "B3u", "allowed_in": "infrared", "gruneisen_parameter": 1.74, "slope_cm-1_per_GPa": 4.4, "kinetic_energy_and_motion": "Si 81%, Y 18%"}, {"frequency_cm-1": 300, "symmetry": "Ag", "allowed_in": "Raman", "gruneisen_parameter": 1.53, "slope_cm-1_per_GPa": 4.0, "kinetic_energy_and_motion": "Si 88%; stretches Cu–Si"}, {"frequency_cm-1": 311, "symmetry": "B1u", "allowed_in": "infrared", "gruneisen_parameter": 1.59, "slope_cm-1_per_GPa": 4.4, "kinetic_energy_and_motion": "Si 95%; stretches Cu–Si"}, {"frequency_cm-1": 311, "symmetry": "B3u", "allowed_in": "infrared", "gruneisen_parameter": 1.86, "slope_cm-1_per_GPa": 5.1, "kinetic_energy_and_motion": "Si 87%; stretches Cu–Si"}, {"frequency_cm-1": 321, "symmetry": "B3g", "allowed_in": "Raman", "gruneisen_parameter": 1.6, "slope_cm-1_per_GPa": 4.5, "kinetic_energy_and_motion": "Si 93%; stretches Cu–Si"}, {"frequency_cm-1": 329, "symmetry": "B2g", "allowed_in": "Raman", "gruneisen_parameter": 1.77, "slope_cm-1_per_GPa": 5.1, "kinetic_energy_and_motion": "Si 88%; stretches Cu–Si"}, {"frequency_cm-1": 403, "symmetry": "Ag", "allowed_in": "Raman", "gruneisen_parameter": 1.27, "slope_cm-1_per_GPa": 4.5, "kinetic_energy_and_motion": "Si 99%; stretches Si–Si"}], "bulk_modulus_GPa": 114, "percent_change_of_axes_for_1_percent_of_volume": {"a": 0.31, "b": 0.35, "c": 0.34}}, "ground_state": {"method": "r²SCAN", "program": "dft", "energy_above_hull_meV_per_atom": 13, "magnetic_order": "none"}, "notes_on_the_results": {"notes": ["If it's really a metal, free electrons largely hide the infrared lines.", "A separate calculation of its harmonic spectrum, by frozen waves, found no imaginary mode at its own wavevectors."]}, "run_times": {"this_property": ["r²SCAN relaxation in a fixed cell, 6 runs (11 atoms, 480 k-points): from 12 s (2 steps) to 49 s (4 steps) on 16 vCPUs (AMD EPYC), summing to 2.0 min.", "r²SCAN DFPT Γ-point phonons with their ground state, 3 runs (11 atoms, 480 k-points): 16 to 24 min each on 16 vCPUs (AMD EPYC), summing to 58 min.", "Together these used 16 vCPU-hours."]}}